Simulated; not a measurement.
{"formula": "Mn3Co4Sb", "space_group": "I4/mmm", "property": "magnetocrystalline anisotropy and orbital moments", "method": {"name": "r²SCAN with spin–orbit coupling, in the projected form, by second variation, summed by tetrahedra, without the spins' canting", "program": "dft", "known_error": "On 20 ferromagnetic metals in our tests, given their measured structures and orders, it had the measured easy direction for 16 and the anisotropy constant within a factor of two for 10, but another order can reverse its sign. r²SCAN has no unique form for spins that can tilt. On 60 random magnets with small cells, in the DFT code but with smearing, older PAW data and coarser k-meshes, the spin–orbit part in its multicollinear form, which we trust less, differed from the projected form's by a median of 21%, and had the other sign for 6."}, "notes": ["The anisotropy field is 2K/M, the magnetic hardness is √(K/μ₀M²), and the bound on the energy product is for a coercivity as large as that field.", "The anisotropy is for 0 K, and includes the dipolar energy. We haven't tested the orbital moments against measurements.", "An element's sites are numbered as they come in the structure.", "The remaining notes are on the crystal's structure and ground state.", "r²SCAN puts the magnetic metals Cr, Fe and Co too low in energy beside many of their compounds, so one that has been made can seem unstable, most of all where that element is among its competing phases.", "r²SCAN can give a metal moments that are too large, or that the real one lacks, and can choose the wrong order.", "r²SCAN's large moments on Mn made several metals' volumes over 5% too large in our tests."], "values": {"anisotropy_constant_MJ_per_m3": 0.094, "anisotropy_energy_meV_per_magnetic_atom": 0.0083, "easy_axis": "c", "direction_is_clear_of_the_k_point_error": true, "anisotropy_field_T": 0.14, "magnetic_hardness_parameter": 0.21, "bound_on_the_energy_product_kJ_per_m3": 171, "spin_magnetisation_T": 1.65, "orbital_moments_μB": {"spins along c": {"Mn1": 0.019, "Mn2": 0.013, "Co": 0.03, "Sb": 0.005}, "spins along a": {"Mn1": 0.018, "Mn2": 0.014, "Co": 0.03, "Sb": 0.005}}}, "structure": {"cell": {"a": 4.117, "c": 11.693}, "sites": [["Mn", "2a", 0, 0, 0], ["Mn", "4e", 0, 0, 0.2494], ["Co", "8g", 0, 0.5, 0.1297], ["Sb", "2b", 0, 0, 0.5]], "relaxed_in": "r²SCAN", "starting_structure": "a guess, made by putting other elements into another crystal's structure, and relaxing or resizing it with learned potentials"}, "ground_state": {"method": "r²SCAN", "program": "dft", "energy_above_hull_meV_per_atom": 18, "magnetic_order": "ferromagnetic"}, "notes_on_the_results": {"notes": ["Spin–orbit coupling is added to the collinear state by second variation. In r²SCAN the spin moments within atomic spheres are Mn1 3.35, Mn2 3.26, Co 1.18, Sb −0.05 μB. The magnetic atoms are taken to be those of Mn1, Mn2 and Co.", "The easy axis is c. Spins at right angles to it, along a, cost 0.0083 meV per magnetic atom more, so K = 0.094 MJ/m³, to within about 0.005 from the k-points and how they are summed.", "In meV per magnetic atom, the energy along a less that along c is made of +0.0125 from spin–orbit coupling in second variation with smearing, −0.0009 from removing the smearing and −0.0033 from the dipolar fields between the atoms (without a sample's shape). Half the change in each element's spin–orbit energy is Mn +0.0030, Co +0.0046, Sb +0.0041. That splits what two elements cause together equally between them, and would add up to the first part if second order were exact.", "Orbital moments are means over a site's atoms, projected on orthogonalised (Löwdin) atomic orbitals, in second variation, and positive where parallel to the atom's spin.", "The dipolar part is summed over the spin density of the run without spin–orbit coupling. It leaves out each atom's field on itself, taking an atom to be all the points that lie nearest to it.", "In its projected form, r²SCAN sees the spin density only along the direction that is being tested, so a tilt of the spins away from that direction has no exchange field. Symmetry lets the spins cant when they lie along some of these directions. The projected form leaves out the energy of that canting, which can exceed the whole anisotropy, and reverse its sign.", "The finest k-mesh has 4,096 points. The directions' energies are summed on it by tetrahedra, which have no smearing but converge more slowly with the k-mesh. The density, the spin and orbital moments and the elements' shares have a Gaussian smearing of 0.1 eV. The PAW data and the cutoff, of 561 eV, are the defaults of the DFT code."]}, "run_times": {"this_property": ["r²SCAN single point (8 atoms, 512 k-points, spin-polarised): 15 s on 4 vCPUs (Intel Xeon).", "NumPy and SciPy, dipolar sum over the spin density: 3 s on 4 vCPUs (Intel Xeon).", "r²SCAN single point with force-theorem magnetic anisotropy, continued from the converged state, 2 runs (8 atoms, 512 k-points, spin-polarised): 66 s and 3.2 min (4,096-point k-mesh for the non-self-consistent bands) on 4 vCPUs (Intel Xeon).", "Together these used 19 vCPU-minutes."]}}